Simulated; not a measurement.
{"formula": "CeRhGe", "space_group": "Pnma", "property": "electric field gradients and quadrupole couplings", "method": {"name": "r²SCAN", "program": "dft", "known_error": "In our tests on 74 crystals, none a known magnet or with a U, 83 quadrupole couplings lay typically 10% from the measured ones, but small ones can be far off, and in four salts with nearly degenerate d orbitals Fe's Mössbauer splittings were mostly 1.6 to 3 times too large."}, "notes": ["The gradients are for atoms at rest. Vzz is the tensor's principal value of largest size. A coupling is the size of eQVzz/h, for the isotope's tabulated quadrupole moment Q (Stone, IAEA, INDC(NDS)-0833, 2021).", "Spin–orbit coupling is left out, which can move the gradients at and beside Ce. In our tests it moved some heavy elements' by next to nothing, and Bi's in Bi₂Se₃ by over half.", "The gradients are those of the magnetic state, whose order, uneven filling of the orbitals or slight distortion can give a site a gradient or an asymmetry that the structure's symmetry forbids. Where it makes a site's atoms differ, the largest is given. An NQR line leaves out the hyperfine field of that order, which would split it.", "The remaining notes are on the crystal's structure and ground state.", "A real form can lie above another if it is made at high pressure or temperature. DFT can also misrank two forms, as r²SCAN puts rutile above anatase, and hcp Co above bcc.", "r²SCAN leaves the 4f electron of trivalent Ce at the Fermi level, which can make an insulator a metal. A partly filled 4f shell has several states in r²SCAN, and a calculation can end in one that is up to 0.1 eV per atom above the lowest.", "r²SCAN can give a metal moments that are too large, or that the real one lacks, and can choose the wrong order."], "caution": "Some of these results are doubtful; see the notes after them.", "values": {"sites": {"Ce": {"Vzz_1e21_V_per_m2": null}, "Rh": {"Vzz_1e21_V_per_m2": 13.0, "asymmetry": 0.14}, "Ge": {"Vzz_1e21_V_per_m2": 6.86, "asymmetry": 0.34, "Vzz_axis": "along a (towards a neighbouring Rh)", "isotope": "73Ge", "quadrupole_coupling_size_MHz": 32.5, "highest_NQR_line_MHz": 5.37}}}, "structure": {"cell": {"a": 7.13, "b": 4.521, "c": 7.356}, "sites": [["Ce", "4c", 0.024, 0.25, 0.1977], ["Rh", "4c", 0.2922, 0.25, 0.919], ["Ge", "4c", 0.1771, 0.25, 0.5872]], "relaxed_in": "r²SCAN", "starting_structure": "a calculated one from the Materials Project"}, "ground_state": {"method": "r²SCAN", "program": "dft", "energy_above_hull_meV_per_atom": 22, "magnetic_order": "ferromagnetic", "kind_of_order_is_decided_in_this_method": false}, "notes_on_the_results": {"notes": ["In 10²¹ V/m², Vzz comes out as +3.93 (asymmetry 0.90) at Ce. That isn't given as a value, since the f shell may be partly filled, and this calculation can't be relied on for which of its orbitals are filled.", "By Löwdin's projections, Ge's p orbital along the axis of Vzz holds 0.91 electrons, and the two across it 0.99 each on average. These counts move charge from anions to cations, so they compare only between sites with like neighbours, and to about 0.03 electron. In our tests an imbalance of under 0.2 electron followed the gradient poorly.", "At Rh, a coarser mesh of k-points may change the gradient by up to a quarter, or by 0.04 × 10²¹ V/m² where it is small.", "Where the asymmetry is near 1, Vzz's sign and axis say little.", "The remaining notes are on the crystal's structure and ground state.", "The crystal lies 22 meV per atom above another structure of this formula, one from Alexandria in space group Pmmn.", "The magnetic order is undecided, since the lowest states are too close to rank with confidence."]}, "run_times": {"this_property": ["r²SCAN single point with electric field gradients, 2 runs (12 atoms, spin-polarised): 2.4 min (400 k-points) and 3.7 min (840 k-points) on 16 vCPUs (AMD EPYC).", "r²SCAN single point (12 atoms, 384 k-points, spin-polarised): 2.4 min on 16 vCPUs (AMD EPYC).", "Together these used 2.3 vCPU-hours."]}}